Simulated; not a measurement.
{"material": "amorphous Ba₀.₆Si₀.₄O₁.₂N₀.₁₃ on GaSb", "family": "amorphous insulators on silicon, germanium and other cubic channels", "design": {"channel": "GaSb", "host": "Ba", "guest": "Si", "share": 0.4, "nitrogen": 0.1}, "what": "one periodic stack of amorphous Ba₀.₆Si₀.₄O₁.₂N₀.₁₃ and GaSb(001), with two interfaces", "formula": "Ba39Ga48N10O88Sb40Si26", "method": "A stack is periodic, with two abrupt interfaces on GaSb(001), and has no native oxide, interlayer, hydrogen or fixed charge. Both of the channel's faces end in Ga. The insulator has just enough extra anions to take the electrons of the faces' cut bonds. The insulator was melted and quenched between the faces by the learned potential PET-MAD, with every mass set to 25 u, under restraints that keep the channel whole, its back bonds free of anions, the anions apart and the film unpolarised. Then r²SCAN relaxed it for up to about eight steps at one k-point, with the channel's inner planes held, and lined up the two sides by the potentials at their atoms. The insulator's edges are medians over 6 cells of the glass alone, which PET-MAD quenched and r²SCAN relaxed. They are from PBE0 with 1/ε∞ of exact exchange, in one snapshot of PET-MAD's zero-point and 300 K vibrations. The channel's edges are HSE06's at r²SCAN's lattice, with the valence edge raised as spin–orbit coupling raises r²SCAN's. The code is our DFT code, but for the channel's lattice and spin–orbit shift and the glass's ε∞, which are VASP's.", "check_against_measurements": {"summary": "This method failed its check, against internal photoemission from one group on 12 channels and photoemission from seven groups on silicon. Between channels, a change in the insulator's conduction edge over the channel's valence edge was 0.68 eV off (root mean square), where 0.5 was allowed and predicting no change gives 0.70. A change of insulator was 0.69 eV off for electrons, against 0.64, and 0.87 for holes, against 0.92. Without silica, both were about twice as far off as predicting no change. Against internal photoemission, the conduction edges of insulators other than silica lay 0.5 eV too low on silicon, on average, and 0.5 eV too high on germanium. Barriers for holes were 0.7 eV too high on average, and Al₂O₃'s and HfO₂'s on silicon 0.9 to 2.3 eV too high. Nine of the alloy channels weren't compared, SiGe among them. The channel's gap, which the barrier for electrons subtracts, is unchecked, as are the density, the permittivity and the bonds.", "properties": {}}, "caveats": ["The potential feels no long-range field, and it sets where the ions near the interface end up, and so the interface's dipole. Melting eight pairs again in r²SCAN moved their mean barriers by up to 0.7 eV, and the standard errors leave that out.", "A stack has a gap if r²SCAN gives it over 0.3 eV at its one k-point. The others are averaged in, and the mean is unsound if they are the majority.", "By our own rule, a cell is partly crystallised if its cations' strongest Bragg peak is over half a perfect crystal's. Glassy ones have 0.15 to 0.4 of it, and some lie between.", "The hybrid's gaps of these glasses can miss those of real films by about 2 eV either way. Silica's is 9.9 eV against a measured 8.9 (Afanas'ev and Stesmans, 2000)."], "this_stack": {"electron_barrier_ev": 1.857, "hole_barrier_ev": 2.803, "r2scan_gap_at_one_k_point_ev": 1.161}, "mean_of_all_stacks": {"electron_barrier_ev": 2.259, "hole_barrier_ev": 2.406, "percent_with_a_gap": 60.0}, "partly_crystallised": false, "strongest_bragg_peak_of_the_cations": 0.13, "mean_atom_of_the_channel_faces": {"bonds_to_insulator_anions": 2.0, "bonds_to_insulator_cations": 0.062, "bonds_along_the_face": 0.0, "share_with_under_four_bonds": 0.062}, "largest_force_left_ev_angstrom": 0.102, "quench_ps": 13.8, "structure_from_learned_potential": {"lattice_angstrom": [[12.272, 0.0, 0.0], [0.0, 12.272, 0.0], [0.0, 0.0, 36.95]], "sites_fractional": [["Ga", 0.9749, 0.9822, 0.4141], ["Ga", 0.2734, 0.2497, 0.4137], ["Ga", 0.0187, 0.5145, 0.4141], ["Ga", 0.2199, 0.7215, 0.4141], ["Ga", 0.5224, 0.0118, 0.4224], ["Ga", 0.704, 0.2312, 0.4187], ["Ga", 0.4616, 0.4561, 0.4183], ["Ga", 0.771, 0.7833, 0.4099], ["Sb", 0.126, 0.3673, 0.3752], ["Sb", 0.3855, 0.114, 0.3748], ["Sb", 0.1237, 0.876, 0.3752], ["Sb", 0.3716, 0.6163, 0.376], ["Sb", 0.6125, 0.3708, 0.3733], ["Sb", 0.8649, 0.1306, 0.3764], ["Sb", 0.6207, 0.8816, 0.3729], ["Sb", 0.8786, 0.6272, 0.372], ["Ga", 0.9963, 0.2473, 0.3335], ["Ga", 0.2509, 0.999, 0.3332], ["Ga", 0.0032, 0.7529, 0.3315], ["Ga", 0.2472, 0.497, 0.3328], ["Ga", 0.4959, 0.244, 0.3311], ["Ga", 0.7496, 0.0022, 0.3323], ["Ga", 0.4976, 0.7468, 0.3336], ["Ga", 0.7478, 0.4992, 0.3327], ["Sb", 0.125, 0.125, 0.2906], ["Sb", 0.375, 0.375, 0.2906], ["Sb", 0.125, 0.625, 0.2906], ["Sb", 0.375, 0.875, 0.2906], ["Sb", 0.625, 0.125, 0.2906], ["Sb", 0.875, 0.375, 0.2906], ["Sb", 0.625, 0.625, 0.2906], ["Sb", 0.875, 0.875, 0.2906], ["Ga", 0.0, 0.0, 0.2491], ["Ga", 0.25, 0.25, 0.2491], ["Ga", 0.0, 0.5, 0.2491], ["Ga", 0.25, 0.75, 0.2491], ["Ga", 0.5, 0.0, 0.2491], ["Ga", 0.75, 0.25, 0.2491], ["Ga", 0.5, 0.5, 0.2491], ["Ga", 0.75, 0.75, 0.2491], ["Sb", 0.125, 0.375, 0.2076], ["Sb", 0.375, 0.125, 0.2076], ["Sb", 0.125, 0.875, 0.2076], ["Sb", 0.375, 0.625, 0.2076], ["Sb", 0.625, 0.375, 0.2076], ["Sb", 0.875, 0.125, 0.2076], ["Sb", 0.625, 0.875, 0.2076], ["Sb", 0.875, 0.625, 0.2076], ["Ga", 0.0, 0.25, 0.1661], ["Ga", 0.25, 0.0, 0.1661], ["Ga", 0.0, 0.75, 0.1661], ["Ga", 0.25, 0.5, 0.1661], ["Ga", 0.5, 0.25, 0.1661], ["Ga", 0.75, 0.0, 0.1661], ["Ga", 0.5, 0.75, 0.1661], ["Ga", 0.75, 0.5, 0.1661], ["Sb", 0.125, 0.125, 0.1245], ["Sb", 0.375, 0.375, 0.1245], ["Sb", 0.125, 0.625, 0.1245], ["Sb", 0.375, 0.875, 0.1245], ["Sb", 0.625, 0.125, 0.1245], ["Sb", 0.875, 0.375, 0.1245], ["Sb", 0.625, 0.625, 0.1245], ["Sb", 0.875, 0.875, 0.1245], ["Ga", 0.9936, 0.0092, 0.0836], ["Ga", 0.243, 0.2608, 0.0833], ["Ga", 0.9964, 0.5032, 0.0806], ["Ga", 0.2495, 0.7509, 0.0852], ["Ga", 0.5072, 0.9989, 0.0834], ["Ga", 0.7456, 0.2529, 0.0797], ["Ga", 0.5024, 0.4968, 0.079], ["Ga", 0.7529, 0.7432, 0.0803], ["Sb", 0.1382, 0.3987, 0.0391], ["Sb", 0.3835, 0.1397, 0.0462], ["Sb", 0.113, 0.8707, 0.0465], ["Sb", 0.3779, 0.6457, 0.0413], ["Sb", 0.6381, 0.3841, 0.0322], ["Sb", 0.8803, 0.1327, 0.038], ["Sb", 0.6366, 0.8814, 0.0401], ["Sb", 0.8704, 0.6169, 0.0342], ["Ga", 0.9978, 0.2866, 0.0007], ["Ga", 0.2861, 0.9647, 0.0247], ["Ga", 0.0067, 0.7491, 0.9974], ["Ga", 0.2228, 0.5789, 0.9961], ["Ga", 0.5148, 0.2415, 0.9963], ["Ga", 0.7985, 0.9625, 0.9987], ["Ga", 0.4776, 0.8018, 0.9997], ["Ga", 0.8193, 0.4873, 0.9699], ["O", 0.2095, 0.941, 0.4713], ["O", 0.1034, 0.958, 0.6604], ["O", 0.7191, 0.727, 0.4517], ["Si", 0.1398, 0.6996, 0.9262], ["O", 0.219, 0.3742, 0.7363], ["O", 0.5504, 0.7714, 0.8043], ["Si", 0.1152, 0.0821, 0.8006], ["Ba", 0.4951, 0.2736, 0.7057], ["Si", 0.1518, 0.0631, 0.4713], ["O", 0.8472, 0.9937, 0.8701], ["O", 0.7125, 0.9004, 0.6005], ["Ba", 0.5698, 0.7947, 0.7402], ["O", 0.111, 0.5997, 0.8972], ["O", 0.0151, 0.3737, 0.6681], ["O", 0.6447, 0.2217, 0.7616], ["O", 0.0588, 0.2169, 0.9625], ["O", 0.1584, 0.8242, 0.6072], ["Si", 0.7312, 0.3799, 0.6704], ["Ba", 0.9852, 0.3747, 0.7421], ["O", 0.0109, 0.5609, 0.6311], ["O", 0.3595, 0.6805, 0.8212], ["Ba", 0.1042, 0.6468, 0.5708], ["O", 0.251, 0.2104, 0.6263], ["O", 0.1516, 0.783, 0.7943], ["O", 0.2076, 0.4483, 0.5415], ["Si", 0.7492, 0.3176, 0.8997], ["N", 0.1517, 0.2176, 0.7874], ["Ba", 0.7337, 0.6773, 0.6523], ["O", 0.4143, 0.3098, 0.965], ["O", 0.8464, 0.1365, 0.5961], ["Ba", 0.7928, 0.1798, 0.822], ["O", 0.3309, 0.1834, 0.7415], ["O", 0.5157, 0.5114, 0.4605], ["O", 0.9056, 0.8647, 0.9814], ["Si", 0.8631, 0.6386, 0.7264], ["O", 0.1756, 0.9937, 0.7718], ["Si", 0.2037, 0.1315, 0.8739], ["O", 0.5249, 0.7737, 0.9542], ["O", 0.9272, 0.3903, 0.9733], ["Ba", 0.2229, 0.4162, 0.6577], ["Ba", 0.8534, 0.4472, 0.5725], ["Si", 0.3241, 0.4959, 0.558], ["Si", 0.1556, 0.9533, 0.6197], ["O", 0.1144, 0.6235, 0.4306], ["N", 0.7244, 0.6302, 0.7292], ["O", 0.9257, 0.6294, 0.765], ["O", 0.6769, 0.3305, 0.8622], ["Ba", 0.7051, 0.5092, 0.8186], ["O", 0.4222, 0.4521, 0.6716], ["Ba", 0.4816, 0.263, 0.885], ["Si", 0.2274, 0.8595, 0.7687], ["Ba", 0.1635, 0.8664, 0.8621], ["O", 0.1288, 0.0672, 0.902], ["O", 0.1603, 0.4336, 0.8202], ["Ba", 0.7343, 0.5204, 0.4488], ["Ba", 0.2681, 0.0209, 0.6999], ["O", 0.5348, 0.8442, 0.5604], ["O", 0.4137, 0.1258, 0.5831], ["Si", 0.719, 0.3243, 0.7496], ["O", 0.0572, 0.8002, 0.9177], ["Si", 0.6617, 0.8234, 0.5694], ["O", 0.6439, 0.4832, 0.6822], ["O", 0.4887, 0.6518, 0.6502], ["O", 0.3527, 0.3611, 0.4355], ["Si", 0.352, 0.41, 0.9437], ["O", 0.5896, 0.0351, 0.9017], ["N", 0.817, 0.4516, 0.6419], ["Ba", 0.8621, 0.8124, 0.9164], ["O", 0.8694, 0.2747, 0.8883], ["Si", 0.204, 0.3086, 0.8225], ["O", 0.3276, 0.1267, 0.8883], ["O", 0.0255, 0.0498, 0.4565], ["O", 0.3357, 0.2966, 0.8248], ["Ba", 0.9501, 0.7089, 0.4748], ["Ba", 0.9317, 0.1041, 0.9244], ["N", 0.7806, 0.322, 0.7085], ["Ba", 0.6254, 0.1206, 0.6123], ["O", 0.1543, 0.2509, 0.8609], ["N", 0.9895, 0.0439, 0.8115], ["Si", 0.6448, 0.0934, 0.9364], ["O", 0.6873, 0.6859, 0.582], ["O", 0.6948, 0.214, 0.9232], ["O", 0.4337, 0.122, 0.6554], ["O", 0.8911, 0.752, 0.7044], ["O", 0.865, 0.5317, 0.8663], ["O", 0.878, 0.8776, 0.4313], ["O", 0.2135, 0.1502, 0.4452], ["N", 0.3637, 0.8634, 0.776], ["O", 0.5099, 0.9442, 0.4662], ["Si", 0.7628, 0.673, 0.5423], ["O", 0.9509, 0.4793, 0.4566], ["Ba", 0.0383, 0.3994, 0.9114], ["Ba", 0.0034, 0.1602, 0.6561], ["Ba", 0.5308, 0.4634, 0.6149], ["O", 0.2834, 0.7439, 0.46], ["O", 0.3665, 0.9042, 0.9896], ["Ba", 0.301, 0.5552, 0.8716], ["O", 0.6262, 0.1149, 0.4351], ["O", 0.3315, 0.5213, 0.966], ["O", 0.2962, 0.6165, 0.689], ["O", 0.2049, 0.0629, 0.8349], ["O", 0.9283, 0.5468, 0.699], ["N", 0.7405, 0.4396, 0.9236], ["Ba", 0.1557, 0.234, 0.5628], ["Si", 0.8316, 0.1945, 0.5564], ["O", 0.3193, 0.8384, 0.5234], ["O", 0.1608, 0.1101, 0.5116], ["O", 0.8277, 0.0991, 0.5252], ["N", 0.7387, 0.8063, 0.5302], ["Ba", 0.941, 0.261, 0.4753], ["O", 0.9558, 0.8304, 0.8385], ["Si", 0.3486, 0.1204, 0.6214], ["O", 0.129, 0.1885, 0.7137], ["O", 0.6467, 0.3022, 0.6472], ["Ba", 0.3749, 0.7545, 0.5939], ["O", 0.5519, 0.1254, 0.9662], ["O", 0.2619, 0.7385, 0.9128], ["Si", 0.9424, 0.4813, 0.6588], ["O", 0.1919, 0.8354, 0.727], ["O", 0.7446, 0.0173, 0.9532], ["Si", 0.2287, 0.8216, 0.4924], ["O", 0.7969, 0.9373, 0.8043], ["O", 0.0865, 0.0363, 0.5947], ["Si", 0.901, 0.9514, 0.8323], ["Ba", 0.9091, 0.9488, 0.5696], ["Ba", 0.2455, 0.1676, 0.9585], ["O", 0.8935, 0.6507, 0.5485], ["O", 0.3013, 0.5398, 0.5993], ["Ba", 0.5787, 0.3667, 0.5116], ["Ba", 0.4072, 0.9078, 0.9195], ["Ba", 0.1052, 0.7339, 0.6756], ["O", 0.2441, 0.3587, 0.9264], ["N", 0.4967, 0.5968, 0.7235], ["Si", 0.4254, 0.5843, 0.683], ["O", 0.8505, 0.6083, 0.937], ["O", 0.7128, 0.5651, 0.5221], ["O", 0.3563, 0.6034, 0.5335], ["Ba", 0.9676, 0.8607, 0.7606], ["O", 0.4236, 0.8814, 0.848], ["N", 0.1194, 0.6663, 0.9717], ["Ba", 0.65, 0.8682, 0.8551], ["O", 0.6932, 0.6416, 0.8875], ["O", 0.8081, 0.3538, 0.7816], ["O", 0.4233, 0.4073, 0.5558], ["Ba", 0.3908, 0.0229, 0.5213], ["O", 0.722, 0.2727, 0.5564], ["Ba", 0.7279, 0.9662, 0.4791], ["Ba", 0.392, 0.0928, 0.8021], ["Ba", 0.5073, 0.7299, 0.4913], ["Si", 0.2108, 0.2435, 0.7438], ["Si", 0.6233, 0.5386, 0.7229], ["Ba", 0.0186, 0.622, 0.8291], ["Si", 0.7875, 0.5567, 0.9011], ["Ba", 0.5606, 0.5783, 0.9483], ["O", 0.7452, 0.3061, 0.4591], ["Si", 0.4199, 0.7966, 0.8135], ["O", 0.2863, 0.9943, 0.6226], ["O", 0.4371, 0.448, 0.9117], ["O", 0.6284, 0.4328, 0.7513], ["O", 0.9384, 0.2739, 0.547], ["Ba", 0.2572, 0.5188, 0.4763], ["O", 0.1179, 0.7668, 0.5077], ["Ba", 0.3024, 0.5662, 0.7616]]}, "structure_after_r2scan": {"lattice_angstrom": [[12.272, 0.0, 0.0], [0.0, 12.272, 0.0], [0.0, 0.0, 36.95]], "sites_fractional": [["Ga", 0.9746, 0.9812, 0.4143], ["Ga", 0.2761, 0.2496, 0.4146], ["Ga", 0.0195, 0.5134, 0.4146], ["Ga", 0.2199, 0.72, 0.4146], ["Ga", 0.5241, 0.0108, 0.4226], ["Ga", 0.7031, 0.2289, 0.4197], ["Ga", 0.4621, 0.4558, 0.4186], ["Ga", 0.7744, 0.7807, 0.4106], ["Sb", 0.1277, 0.3657, 0.376], ["Sb", 0.3867, 0.1138, 0.3754], ["Sb", 0.1246, 0.8757, 0.3759], ["Sb", 0.371, 0.6154, 0.3764], ["Sb", 0.6116, 0.3679, 0.3736], ["Sb", 0.8641, 0.1296, 0.3771], ["Sb", 0.6235, 0.8799, 0.3735], ["Sb", 0.8809, 0.6265, 0.3717], ["Ga", 0.9964, 0.247, 0.3337], ["Ga", 0.2516, 0.9996, 0.3333], ["Ga", 0.0047, 0.7541, 0.3313], ["Ga", 0.2471, 0.4964, 0.3328], ["Ga", 0.4951, 0.2428, 0.3309], ["Ga", 0.7494, 0.0023, 0.3323], ["Ga", 0.4978, 0.7466, 0.3338], ["Ga", 0.7471, 0.4981, 0.3329], ["Sb", 0.125, 0.125, 0.2906], ["Sb", 0.375, 0.375, 0.2906], ["Sb", 0.125, 0.625, 0.2906], ["Sb", 0.375, 0.875, 0.2906], ["Sb", 0.625, 0.125, 0.2906], ["Sb", 0.875, 0.375, 0.2906], ["Sb", 0.625, 0.625, 0.2906], ["Sb", 0.875, 0.875, 0.2906], ["Ga", 0.0, 0.0, 0.2491], ["Ga", 0.25, 0.25, 0.2491], ["Ga", 0.0, 0.5, 0.2491], ["Ga", 0.25, 0.75, 0.2491], ["Ga", 0.5, 0.0, 0.2491], ["Ga", 0.75, 0.25, 0.2491], ["Ga", 0.5, 0.5, 0.2491], ["Ga", 0.75, 0.75, 0.2491], ["Sb", 0.125, 0.375, 0.2076], ["Sb", 0.375, 0.125, 0.2076], ["Sb", 0.125, 0.875, 0.2076], ["Sb", 0.375, 0.625, 0.2076], ["Sb", 0.625, 0.375, 0.2076], ["Sb", 0.875, 0.125, 0.2076], ["Sb", 0.625, 0.875, 0.2076], ["Sb", 0.875, 0.625, 0.2076], ["Ga", 0.0, 0.25, 0.1661], ["Ga", 0.25, 0.0, 0.1661], ["Ga", 0.0, 0.75, 0.1661], ["Ga", 0.25, 0.5, 0.1661], ["Ga", 0.5, 0.25, 0.1661], ["Ga", 0.75, 0.0, 0.1661], ["Ga", 0.5, 0.75, 0.1661], ["Ga", 0.75, 0.5, 0.1661], ["Sb", 0.125, 0.125, 0.1245], ["Sb", 0.375, 0.375, 0.1245], ["Sb", 0.125, 0.625, 0.1245], ["Sb", 0.375, 0.875, 0.1245], ["Sb", 0.625, 0.125, 0.1245], ["Sb", 0.875, 0.375, 0.1245], ["Sb", 0.625, 0.625, 0.1245], ["Sb", 0.875, 0.875, 0.1245], ["Ga", 0.9943, 0.0087, 0.0839], ["Ga", 0.2442, 0.2606, 0.0834], ["Ga", 0.9972, 0.5017, 0.0807], ["Ga", 0.2512, 0.7495, 0.0851], ["Ga", 0.5089, 0.9973, 0.0841], ["Ga", 0.7449, 0.2536, 0.08], ["Ga", 0.5029, 0.496, 0.079], ["Ga", 0.7524, 0.7422, 0.0805], ["Sb", 0.1402, 0.3995, 0.0392], ["Sb", 0.385, 0.1374, 0.0467], ["Sb", 0.1134, 0.8701, 0.0463], ["Sb", 0.3782, 0.6423, 0.0407], ["Sb", 0.6371, 0.3833, 0.0327], ["Sb", 0.8797, 0.1325, 0.0392], ["Sb", 0.6346, 0.8787, 0.0403], ["Sb", 0.871, 0.6159, 0.0345], ["Ga", 0.001, 0.2812, 0.0026], ["Ga", 0.2888, 0.9615, 0.0253], ["Ga", 0.0063, 0.749, 0.9983], ["Ga", 0.222, 0.5764, 0.996], ["Ga", 0.5132, 0.2401, 0.9976], ["Ga", 0.7965, 0.9638, 0.0009], ["Ga", 0.4778, 0.7981, 0.9991], ["Ga", 0.8229, 0.4812, 0.9707], ["O", 0.2076, 0.9398, 0.472], ["O", 0.0953, 0.9512, 0.6607], ["O", 0.722, 0.7274, 0.453], ["Si", 0.1307, 0.6975, 0.9269], ["O", 0.2145, 0.3658, 0.7358], ["O", 0.5539, 0.7713, 0.8018], ["Si", 0.1186, 0.0772, 0.802], ["Ba", 0.4907, 0.2675, 0.7037], ["Si", 0.1513, 0.0628, 0.4714], ["O", 0.8549, 0.9829, 0.8731], ["O", 0.7185, 0.8812, 0.6039], ["Ba", 0.5581, 0.7851, 0.737], ["O", 0.1079, 0.5955, 0.8982], ["O", 0.0115, 0.3677, 0.6677], ["O", 0.6395, 0.2109, 0.7618], ["O", 0.0618, 0.2089, 0.9651], ["O", 0.1488, 0.8178, 0.6074], ["Si", 0.7259, 0.3718, 0.6696], ["Ba", 0.9813, 0.3632, 0.7403], ["O", 0.0062, 0.5576, 0.6321], ["O", 0.3698, 0.6708, 0.8207], ["Ba", 0.1005, 0.6391, 0.5696], ["O", 0.245, 0.2002, 0.628], ["O", 0.152, 0.7778, 0.7972], ["O", 0.205, 0.4441, 0.5419], ["Si", 0.7501, 0.3144, 0.9004], ["N", 0.1543, 0.2118, 0.7883], ["Ba", 0.7331, 0.6728, 0.6526], ["O", 0.4135, 0.3136, 0.9676], ["O", 0.8403, 0.1276, 0.5965], ["Ba", 0.7965, 0.1774, 0.8232], ["O", 0.3268, 0.1756, 0.7402], ["O", 0.5157, 0.5114, 0.4611], ["O", 0.901, 0.8631, 0.9844], ["Si", 0.8592, 0.6299, 0.7272], ["O", 0.1791, 0.9879, 0.7737], ["Si", 0.2063, 0.1287, 0.875], ["O", 0.5246, 0.7675, 0.9537], ["O", 0.9285, 0.3821, 0.9746], ["Ba", 0.2201, 0.4118, 0.6568], ["Ba", 0.8438, 0.4386, 0.572], ["Si", 0.3214, 0.4924, 0.5581], ["Si", 0.1484, 0.9462, 0.62], ["O", 0.1153, 0.6217, 0.4319], ["N", 0.7205, 0.6218, 0.7299], ["O", 0.9213, 0.6184, 0.766], ["O", 0.678, 0.3272, 0.863], ["Ba", 0.7087, 0.5038, 0.8172], ["O", 0.419, 0.4466, 0.6705], ["Ba", 0.4817, 0.2582, 0.8836], ["Si", 0.2251, 0.852, 0.77], ["Ba", 0.143, 0.8693, 0.864], ["O", 0.1272, 0.0668, 0.9025], ["O", 0.172, 0.4294, 0.8202], ["Ba", 0.7339, 0.5195, 0.4474], ["Ba", 0.2589, 0.0126, 0.7], ["O", 0.5384, 0.8306, 0.5638], ["O", 0.402, 0.1172, 0.5824], ["Si", 0.7138, 0.3128, 0.7491], ["O", 0.0412, 0.7931, 0.9191], ["Si", 0.6655, 0.8098, 0.5715], ["O", 0.641, 0.4755, 0.6823], ["O", 0.4845, 0.6497, 0.6521], ["O", 0.3571, 0.3583, 0.4375], ["Si", 0.3513, 0.4075, 0.9435], ["O", 0.5903, 0.0317, 0.9028], ["N", 0.8128, 0.4445, 0.642], ["Ba", 0.8438, 0.8092, 0.9206], ["O", 0.8707, 0.2718, 0.8892], ["Si", 0.2102, 0.3025, 0.8227], ["O", 0.3281, 0.1215, 0.8912], ["O", 0.0258, 0.053, 0.4562], ["O", 0.3412, 0.2839, 0.8249], ["Ba", 0.9522, 0.7057, 0.4749], ["Ba", 0.9311, 0.1026, 0.9264], ["N", 0.7728, 0.3105, 0.7076], ["Ba", 0.6189, 0.1178, 0.6097], ["O", 0.1591, 0.248, 0.8613], ["N", 0.9945, 0.0369, 0.8143], ["Si", 0.644, 0.0916, 0.9375], ["O", 0.6918, 0.6704, 0.5822], ["O", 0.6964, 0.2109, 0.9243], ["O", 0.4305, 0.1108, 0.6547], ["O", 0.8896, 0.7438, 0.7058], ["O", 0.8627, 0.5266, 0.8665], ["O", 0.8801, 0.876, 0.4325], ["O", 0.2205, 0.1484, 0.447], ["N", 0.3622, 0.8543, 0.7754], ["O", 0.5083, 0.9429, 0.4665], ["Si", 0.7641, 0.6642, 0.5416], ["O", 0.9519, 0.4766, 0.4571], ["Ba", 0.04, 0.3954, 0.9128], ["Ba", 0.9993, 0.1541, 0.6542], ["Ba", 0.5292, 0.4655, 0.6138], ["O", 0.2832, 0.7425, 0.461], ["O", 0.3682, 0.9016, 0.9899], ["Ba", 0.3019, 0.5617, 0.8739], ["O", 0.6241, 0.1151, 0.4377], ["O", 0.3264, 0.5226, 0.9635], ["O", 0.2923, 0.6086, 0.6903], ["O", 0.2094, 0.0592, 0.8363], ["O", 0.9225, 0.5375, 0.6995], ["N", 0.743, 0.4349, 0.9249], ["Ba", 0.1535, 0.2298, 0.5635], ["Si", 0.8278, 0.1853, 0.5565], ["O", 0.3209, 0.8408, 0.5236], ["O", 0.1591, 0.1084, 0.5121], ["O", 0.8248, 0.0891, 0.5259], ["N", 0.741, 0.7989, 0.532], ["Ba", 0.9376, 0.26, 0.4753], ["O", 0.945, 0.822, 0.8352], ["Si", 0.3421, 0.1102, 0.6215], ["O", 0.121, 0.1789, 0.7152], ["O", 0.6401, 0.2971, 0.6458], ["Ba", 0.3689, 0.7544, 0.5923], ["O", 0.5505, 0.126, 0.9669], ["O", 0.25, 0.7438, 0.9126], ["Si", 0.9378, 0.475, 0.6586], ["O", 0.1816, 0.8281, 0.7291], ["O", 0.7424, 0.0162, 0.9554], ["Si", 0.229, 0.8205, 0.4931], ["O", 0.792, 0.9509, 0.8064], ["O", 0.0821, 0.0318, 0.5952], ["Si", 0.8996, 0.9483, 0.8332], ["Ba", 0.9073, 0.9395, 0.5692], ["Ba", 0.2491, 0.1628, 0.9594], ["O", 0.8947, 0.6402, 0.5474], ["O", 0.2997, 0.5348, 0.5997], ["Ba", 0.5741, 0.3599, 0.5088], ["Ba", 0.4051, 0.9033, 0.9183], ["Ba", 0.1029, 0.726, 0.6755], ["O", 0.2445, 0.3523, 0.9269], ["N", 0.4928, 0.5846, 0.7242], ["Si", 0.4214, 0.5771, 0.6836], ["O", 0.8588, 0.5999, 0.9379], ["O", 0.713, 0.558, 0.5209], ["O", 0.3516, 0.6017, 0.5343], ["Ba", 0.9673, 0.8526, 0.7616], ["O", 0.4276, 0.8745, 0.8471], ["N", 0.1174, 0.6655, 0.9727], ["Ba", 0.6503, 0.8681, 0.8535], ["O", 0.6956, 0.6403, 0.8913], ["O", 0.8052, 0.3429, 0.7805], ["O", 0.4216, 0.4048, 0.5557], ["Ba", 0.382, 0.0307, 0.5168], ["O", 0.7166, 0.2617, 0.5561], ["Ba", 0.7274, 0.9587, 0.4788], ["Ba", 0.3927, 0.082, 0.8], ["Ba", 0.5073, 0.7287, 0.4914], ["Si", 0.207, 0.2353, 0.7437], ["Si", 0.6202, 0.5291, 0.723], ["Ba", 0.0183, 0.6149, 0.83], ["Si", 0.7897, 0.5519, 0.9023], ["Ba", 0.5613, 0.5716, 0.9494], ["O", 0.743, 0.3056, 0.4602], ["Si", 0.4233, 0.79, 0.8124], ["O", 0.2798, 0.9845, 0.6239], ["O", 0.4376, 0.4431, 0.9114], ["O", 0.6261, 0.4226, 0.7512], ["O", 0.9341, 0.2658, 0.5482], ["Ba", 0.2583, 0.5176, 0.476], ["O", 0.119, 0.7652, 0.509], ["Ba", 0.2983, 0.5557, 0.7628]]}, "definitions": "The barrier for holes is the channel's valence edge less the insulator's, and that for electrons is the insulator's conduction edge less the channel's. By our own rule, the glass's valence edge passes over one filled level for every 20 anions, which in oxides usually puts it 0.2 to 0.7 eV under the highest, and with nitrogen can put it further. Its conduction edge passes over up to as many empty levels that are spread over fewer than ten atoms.", "run_times": ["r²SCAN and HSE06 on the channel's crystal in our DFT code (8 atoms): 64 s on 16 vCPUs (AMD EPYC).", "melt, quench and vibrations of the glass with PET-MAD, 6 runs (105 atoms): 956 to 3,351 s each on 4 vCPUs (AMD EPYC, Intel Xeon).", "r²SCAN relaxation of the glass in our DFT code, 6 runs (105 atoms): 312 to 780 s each on 16 vCPUs (Intel Xeon).", "levels of the glass in our DFT code, once with HSE06 and twice with dielectric-dependent PBE0, 6 runs (105 atoms): 253 to 724 s each on 16 vCPUs (AMD EPYC, Intel Xeon).", "melt and quench of the insulator on the channel with PET-MAD, 10 runs (251 atoms): 572 to 1,779 s each on 16 vCPUs (AMD EPYC, Intel Xeon).", "r²SCAN relaxation of the stack in our DFT code, 10 runs (251 atoms): 363 to 861 s each on 16 vCPUs (AMD EPYC, Intel Xeon)."]}